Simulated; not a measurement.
{"formula": "Cs2PdH4", "space_group": "P4_2/mnm", "property": "phonon spectrum", "method": {"name": "harmonic phonons by finite displacements in r²SCAN+rVV10", "program": "The DFT code for the forces and phonopy 4.13 for the interpolation, with our own scripts for the force constants and sums", "known_error": "In our tests of r²SCAN on insulators without moments, the highest optical frequency at Γ, without any longitudinal shift, was typically 1.3% from the measured one (91 crystals) and the entropy at 298 K 1.2% (62), with nine in ten within about 6 and 4%, but one soft polar mode was 30% too low."}, "notes": ["The force constants are from frozen waves at 8 distinct wavevectors, on a superlattice that is at least 17 Å across.", "The LO–TO splitting is from Born charges and ε∞ found by perturbation theory with r²SCAN.", "The sums over the modes are given whether or not the crystal survives to each temperature, and leave out anharmonicity and thermal expansion.", "An instability between the calculated wavevectors could be missed, as could a weak one to a uniform strain.", "The Debye temperature is that of a Debye spectrum with the same mean frequency, and can lie far from the usual one, which rests on the sound waves.", "The dispersion's lines are in the reciprocal axes of the conventional cell, and run from Γ up to the wave that doubles the primitive cell. A point with * is interpolated, which is least sure for the lowest branches, and can make a real mode imaginary. At ζ = 0 the longitudinal modes have their shift for that direction.", "The remaining notes are on the crystal's structure and ground state.", "The gap in r²SCAN+rVV10 is typically 20 to 30% too narrow, by our tests."], "structure": {"cell": {"a": 6.137, "c": 8.741}, "sites": [["Cs", "4d", 0, 0.5, 0.25], ["Pd", "2a", 0, 0, 0], ["H", "4e", 0, 0, 0.1885], ["H", "4f", 0.19, 0.19, 0]], "relaxed_in": "r²SCAN+rVV10", "starting_structure": "a calculated one from the Materials Project"}, "values": {"has_imaginary_modes": false, "highest_frequency_cm-1": 1868, "optical_frequencies_at_gamma_cm-1": [35, 35, 39, 42, 42, 43, 58, 58, 70, 82, 84, 84, 87, 99, 99, 421, 422, 422, 424, 424, 464, 793, 793, 796, 796, 798, 800, 808, 808, 811, 811, 1493, 1493, 1505, 1529, 1849, 1854, 1867, 1868], "frequencies_at_zone_boundary_cm-1": {"Z": [17, 17, 24, 24, 40, 40, 44, 44, 45, 45, 61, 61, 83, 83, 98, 98, 105, 105, 422, 422, 424, 424, 442, 442, 793, 793, 796, 796, 800, 800, 808, 808, 811, 811, 1493, 1493, 1550, 1550, 1852, 1852, 1867, 1867], "R": [27, 27, 30, 30, 42, 42, 54, 54, 61, 61, 65, 65, 80, 80, 85, 85, 100, 100, 423, 423, 429, 429, 452, 452, 796, 796, 799, 799, 799, 799, 811, 811, 814, 814, 1481, 1481, 1539, 1539, 1851, 1851, 1867, 1867], "X": [30, 30, 32, 32, 49, 49, 51, 51, 56, 56, 60, 60, 80, 80, 86, 86, 104, 104, 425, 425, 437, 437, 440, 440, 796, 796, 798, 798, 800, 800, 812, 812, 814, 814, 1507, 1507, 1511, 1511, 1851, 1851, 1868, 1868], "A": [40, 40, 46, 46, 47, 47, 50, 50, 52, 52, 72, 72, 79, 79, 82, 82, 100, 100, 423, 423, 428, 428, 456, 456, 796, 796, 800, 800, 802, 802, 815, 815, 817, 817, 1503, 1503, 1504, 1504, 1852, 1852, 1868, 1868], "M": [41, 41, 41, 41, 44, 44, 45, 45, 51, 51, 77, 77, 81, 81, 81, 81, 103, 103, 423, 423, 428, 428, 455, 455, 798, 798, 799, 799, 801, 801, 814, 814, 816, 816, 1498, 1498, 1504, 1504, 1852, 1852, 1868, 1868]}, "dispersion_cm-1": {"(ζ, 0, 0)": {"ζ = 0": [0, 0, 0, 35, 35, 39, 42, 43, 43, 58, 58, 70, 82, 84, 87, 89, 99, 123, 421, 422, 422, 424, 424, 464, 793, 796, 796, 797, 798, 800, 808, 811, 811, 815, 1493, 1505, 1524, 1529, 1849, 1854, 1867, 1868], "ζ = 1/4*": [15, 16, 32, 38, 40, 40, 46, 46, 52, 56, 59, 68, 81, 83, 83, 88, 99, 117, 424, 424, 425, 431, 432, 455, 794, 797, 797, 798, 799, 800, 810, 812, 813, 814, 1502, 1504, 1519, 1520, 1850, 1852, 1867, 1868], "ζ = 1/2": [30, 30, 32, 32, 49, 49, 51, 51, 56, 56, 60, 60, 80, 80, 86, 86, 104, 104, 425, 425, 437, 437, 440, 440, 796, 796, 798, 798, 800, 800, 812, 812, 814, 814, 1507, 1507, 1511, 1511, 1851, 1851, 1868, 1868]}, "(ζ, ζ, 0)": {"ζ = 0": [0, 0, 0, 35, 35, 39, 42, 43, 43, 58, 58, 70, 82, 84, 87, 89, 99, 123, 421, 422, 422, 424, 424, 464, 793, 796, 796, 797, 798, 800, 808, 811, 811, 815, 1493, 1505, 1524, 1529, 1849, 1854, 1867, 1868], "ζ = 1/4": [21, 25, 41, 43, 46, 46, 46, 47, 49, 56, 57, 69, 80, 81, 81, 87, 99, 116, 422, 426, 426, 438, 439, 445, 796, 798, 798, 798, 799, 800, 811, 813, 813, 816, 1498, 1501, 1512, 1519, 1850, 1853, 1867, 1868], "ζ = 1/2": [41, 41, 41, 41, 44, 44, 45, 45, 51, 51, 77, 77, 81, 81, 81, 81, 103, 103, 423, 423, 428, 428, 455, 455, 798, 798, 799, 799, 801, 801, 814, 814, 816, 816, 1498, 1498, 1504, 1504, 1852, 1852, 1868, 1868]}, "(0, 0, ζ)": {"ζ = 0": [0, 0, 0, 35, 35, 39, 42, 42, 43, 58, 58, 70, 84, 84, 87, 99, 99, 113, 421, 422, 422, 424, 424, 464, 793, 793, 796, 796, 798, 801, 808, 808, 811, 811, 1493, 1493, 1529, 1565, 1849, 1854, 1867, 1868], "ζ = 1/4*": [10, 10, 20, 30, 30, 41, 44, 44, 44, 59, 60, 60, 83, 83, 95, 99, 99, 111, 422, 422, 424, 424, 427, 458, 793, 793, 796, 796, 798, 800, 808, 808, 811, 811, 1493, 1493, 1536, 1561, 1850, 1853, 1867, 1868], "ζ = 1/2": [17, 17, 24, 24, 40, 40, 44, 44, 45, 45, 61, 61, 83, 83, 98, 98, 105, 105, 422, 422, 424, 424, 442, 442, 793, 793, 796, 796, 800, 800, 808, 808, 811, 811, 1493, 1493, 1550, 1550, 1852, 1852, 1867, 1867]}}, "density_of_states": {"bin_width_cm-1": 100, "percent_of_modes": [39, 3, 0, 0, 14, 0, 0, 12, 11, 0, 0, 0, 0, 0, 4, 5, 0, 0, 10]}, "mean_frequency_cm-1": 600, "mean_frequency_by_element_cm-1": {"Cs": 53, "Pd": 106, "H": 997}, "debye_temperature_of_the_mean_frequency_K": 1151, "widest_gap_cm-1": 664, "branch_groups": [{"branches": 18, "range_cm-1": [0, 123], "kinetic_energy_percent": {"Cs": 67, "Pd": 32}}, {"branches": 6, "range_cm-1": [421, 464], "kinetic_energy_percent": {"H": 100}}, {"branches": 10, "range_cm-1": [793, 817], "kinetic_energy_percent": {"H": 99}}, {"branches": 4, "range_cm-1": [1481, 1565], "kinetic_energy_percent": {"H": 98}}, {"branches": 2, "range_cm-1": [1849, 1854], "kinetic_energy_percent": {"H": 100}}, {"branches": 2, "range_cm-1": [1866, 1868], "kinetic_energy_percent": {"H": 100}}], "zero_point_energy_meV_per_atom": 111.6, "vibrational_free_energy_meV_per_atom": {"50 K": 110, "100 K": 105, "200 K": 86, "298 K": 61, "600 K": -44, "1000 K": -230}, "vibrational_entropy_J_per_K_mol_atoms": {"50 K": 7.1, "100 K": 13.6, "200 K": 21.5, "298 K": 27.0, "600 K": 39.3, "1000 K": 50.1}, "isochoric_heat_capacity_J_per_K_mol_atoms": {"50 K": 8.2, "100 K": 10.2, "200 K": 12.8, "298 K": 15.1, "600 K": 19.8, "1000 K": 22.4}, "isochoric_specific_heat_at_298_K_J_per_g_K": 0.282, "mean_on_site_force_constant_N_per_m": {"Cs": 28, "Pd": 290, "H": 75}, "rms_displacement_along_one_axis_at_298_K_Å": {"Cs": 0.185, "Pd": 0.163, "H": 0.229}, "rms_displacement_along_one_axis_at_0_K_Å": {"Cs": 0.053, "Pd": 0.05, "H": 0.155}, "rms_displacement_by_axis_at_298_K_Å": {"Cs": {"c": 0.195, "perpendicular to c": 0.18}, "Pd": {"c": 0.173, "perpendicular to c": 0.158}, "H": {"c": 0.219, "perpendicular to c": 0.234}}}, "ground_state": {"method": "r²SCAN+rVV10", "program": "dft", "energy_above_hull_meV_per_atom": 0, "magnetic_order": "none"}, "notes_on_the_results": {"notes": ["The optical frequencies at Γ are without the shift of the longitudinal modes, which takes none above the highest.", "The zone's boundary is listed only where a wave doubles the cell. The softest mode there has 77% of its kinetic energy on Cs and 22% on Pd, and moves the atoms mostly perpendicular to c. Cs moves furthest."]}, "run_times": {"this_property": ["r²SCAN+rVV10 single point (14 atoms, 64 k-points): 12 s on 4 vCPUs (AMD EPYC).", "r²SCAN+rVV10 single point, 46 runs: from 6 s (14 atoms, 64 k-points) to 32 s (56 atoms, 16 k-points) on 16 vCPUs (AMD EPYC), summing to 14 min.", "r²SCAN DFPT permittivity and Born charges with their ground state (14 atoms, 36 k-points, further k-points of its own for the field's response): 12 s on 16 vCPUs (AMD EPYC).", "phonopy, phonon spectrum and thermal properties from given force constants (14 atoms): 3 s on 4 vCPUs (Intel Xeon).", "phonopy, phonon density of states from given force constants (14 atoms): 2 s on 4 vCPUs (Intel Xeon).", "phonopy, phonon dispersion from given force constants (14 atoms): 2 s on 4 vCPUs (Intel Xeon).", "Together these used 3.7 vCPU-hours."]}}